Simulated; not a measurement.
{"formula": "K3CeP2S8", "space_group": "P2_1/c", "property": "relaxed structure and formation energy", "method": {"name": "r²SCAN+rVV10", "program": "dft", "known_error": "On compounds with a large volume per atom in our tests, it missed measured formation enthalpies by 0.06 eV per atom and volumes by 1.7% on average. Its competing phases and elements may have used any of our builds. Put on one zero, their energies agreed within 0.13 meV per atom in nine of ten, but about one magnetic run in fifty ended in another state."}, "notes": ["A learned potential took the relaxation's first steps, and DFT finished it. No distortion of lower symmetry was looked for, except any that an order of spins or orbitals brings, so the crystal may be unstable against one.", "The hull is built from a list of measured and predicted phases of these elements, in the same method. Most of those were relaxed by a learned potential and then loosely by DFT, which in a few left the potential's cell as it was.", "A label such as K1 counts that element's sites, in the structure's order.", "The formation energy is relative to bcc K, fcc Ce, black P (measured enthalpies usually start from red P or else from white P, which lies higher) and orthorhombic S₈.", "Our list of phases has no other structure of this formula, so none was compared.", "r²SCAN leaves the 4f electron of trivalent Ce at the Fermi level, which can make an insulator a metal. A partly filled 4f shell has several states in r²SCAN, and a calculation can end in one that is up to 0.1 eV per atom above the lowest.", "r²SCAN+rVV10 can choose the wrong magnetic order, or give one to a crystal that really has none.", "The moment on Ce is the spin alone, without the orbital moment, which opposes the spin and is usually larger."], "caution": "Some of these results are doubtful; see the notes after them.", "structure": {"cell": {"a": 9.058, "b": 16.939, "c": 9.397, "beta": 91.15}, "sites": [["K", "4e", 0.1151, 0.2102, 0.3684], ["K", "4e", 0.2293, 0.026, 0.9827], ["K", "4e", 0.3834, 0.7034, 0.6277], ["Ce", "4e", 0.2763, 0.5137, 0.0323], ["P", "4e", 0.0242, 0.6002, 0.775], ["P", "4e", 0.4906, 0.1051, 0.2508], ["S", "4e", 0.04, 0.02, 0.3146], ["S", "4e", 0.0648, 0.6282, 0.5719], ["S", "4e", 0.165, 0.6589, 0.9105], ["S", "4e", 0.1886, 0.1301, 0.6787], ["S", "4e", 0.2901, 0.622, 0.2805], ["S", "4e", 0.3665, 0.1749, 0.1253], ["S", "4e", 0.454, 0.5154, 0.7448], ["S", "4e", 0.4573, 0.1284, 0.463]], "relaxed_in": "r²SCAN+rVV10", "before_relaxation": {"source": "a measured one from the Crystallography Open Database", "space_group": "P2_1/c", "cell": {"a": 9.121, "b": 17.024, "c": 9.491, "beta": 90.25}, "sites": [["K", "4e", 0.1137, 0.2118, 0.366], ["K", "4e", 0.2291, 0.0277, 0.9856], ["K", "4e", 0.3811, 0.7042, 0.6253], ["Ce", "4e", 0.2726, 0.5134, 0.029], ["P", "4e", 0.0229, 0.5991, 0.7773], ["P", "4e", 0.4928, 0.1027, 0.2536], ["S", "4e", 0.0386, 0.0201, 0.3173], ["S", "4e", 0.0658, 0.6264, 0.5762], ["S", "4e", 0.1625, 0.6574, 0.9084], ["S", "4e", 0.1865, 0.1297, 0.6752], ["S", "4e", 0.29, 0.6179, 0.2791], ["S", "4e", 0.3734, 0.174, 0.1322], ["S", "4e", 0.4499, 0.5154, 0.7451], ["S", "4e", 0.4618, 0.1254, 0.4639]]}}, "values": {"formation_energy_eV_per_atom": -1.257, "energy_above_hull_meV_per_atom": 0, "cohesive_energy_eV_per_atom": 4.03, "band_gap_eV": 0.93, "gap_is_direct": true, "least_direct_gap_eV": 0.93, "density_g_per_cm3": 2.65, "volume_Å3_per_atom": 25.74, "magnetic_order": "ferromagnetic", "kind_of_order_is_decided_in_this_method": false, "net_moment_μB_per_formula_unit": 1.0, "dimensions_of_bonding": 3, "is_polar": false, "nearest_neighbours_Å": {"P–S": 2.0, "Ce–S": 2.89, "K–S": 3.1}, "neighbours": {"K1": "8 S at 3.24 to 3.82 Å [2 more S at 4.18 to 4.24 Å]", "K2": "9 S at 3.10 to 3.75 Å", "K3": "9 S at 3.19 to 3.81 Å [1 more S at 4.27 Å]", "Ce": "9 S at 2.89 to 3.23 Å and 1 P at 3.29 Å [1 more P at 3.60 Å]", "P1": "4 S at 2.01 to 2.07 Å", "P2": "4 S at 2.00 to 2.07 Å and 1 Ce at 3.29 Å", "S1 and S7": "1 P at 2.07 Å, 2 Ce at 2.99 to 3.23 Å and 3 K at 3.24 to 3.75 Å", "S2": "1 P at 2.01 Å and 4 K at 3.13 to 3.24 Å", "S3, S4 and S5": "1 P at 2.03 to 2.05 Å, 1 Ce at 2.89 to 2.97 Å and 3 K at 3.20 to 3.66 Å", "S6": "1 P at 2.00 Å and 5 K (3 at 3.10 to 3.35 and 2 at 3.81 to 3.82 Å)", "S8": "1 P at 2.06 Å, 2 Ce at 2.99 and 3.10 Å and 2 K at 3.31 and 3.49 Å"}, "shortest_distances_of_other_pairs_Å": {"K–P": 3.53}, "lowest_mixture_of_other_formulas": [{"formula": "K9CeP4S16", "space_group": "C2/c", "share_of_atoms": 0.612, "formation_energy_eV_per_atom": -1.232, "structure_is_from": "the Materials Project"}, {"formula": "KCeP2S7", "space_group": "P2_1/c", "share_of_atoms": 0.299, "formation_energy_eV_per_atom": -1.079, "structure_is_by_analogy": true}, {"formula": "Ce3S5", "space_group": "Pnma", "share_of_atoms": 0.054, "formation_energy_eV_per_atom": -2.321, "structure_is_by_analogy": true}, {"formula": "KCeP2S6", "space_group": "P2_1/c", "share_of_atoms": 0.034, "formation_energy_eV_per_atom": -1.166, "structure_is_from": "OQMD"}], "energy_above_that_mixture_meV_per_atom": -14}, "measured": ["Measured at an unlisted temperature: a = 9.121 Å, b = 17.024 Å, c = 9.491 Å and β = 90.25° (Gauthier et al., Inorganic Chemistry, 1998; COD 1008883). The relaxed volume is 2.2% smaller. In the measured cell, the relaxed fractional coordinates put every atom within 0.10 Å of its measured place.", "Measured: volume 26.32 Å³/atom (diffraction)."], "notes_on_the_results": {"notes": ["In a separate calculation of its elastic constants at 0 K, a strain lowered the structure's energy, so it came out mechanically unstable. These values are for it undistorted.", "Through its 9 S, Ce shares faces with 1 Ce and 1 P, and edges with 1 Ce and 3 P. Through its 4 S, P1 shares edges with 2 Ce. Through its 4 S, P2 shares a face with 1 Ce, and an edge with 1 Ce. That count leaves out K.", "The relaxed crystal is itself among the listed phases, one from the Materials Project, and the Materials Project or the COD lists a sample in its space group.", "The magnetic order is undecided, since the lowest states are too close to rank with confidence.", "The band gap is direct, at Γ. Both edges of the gap belong to the majority spin. The valence bands are as high at the zone-boundary point k = (0, 0.5, 0.5), to within 0.01 eV. The conduction bands are as low at a point near k = (0.15, 0.03, 0.16), to within 0.01 eV. Here k is in the reciprocal axes of the conventional cell.", "Beside the open 4f shell of trivalent Ce, the gap in r²SCAN+rVV10 usually opens at the 4f levels, and one of this size was typically a third of HSE06's in our tests."]}, "run_times": {"relaxation_and_ground_state": ["The learned potential PET-MAD, first guess at the structure, which DFT may not use (56 atoms): 11 s on 4 vCPUs (AMD EPYC).", "r²SCAN+rVV10 single point, 13 runs (spin-polarised): from 2.9 min (56 atoms, 16 k-points, light settings) to 23 min (112 atoms, 8 k-points, light settings) on 16 vCPUs (AMD EPYC), summing to 2.6 h.", "r²SCAN+rVV10 single point, 3 runs (spin-polarised): from 9.2 min (112 atoms, 8 k-points, light settings) to 40 min (56 atoms, 36 k-points) on 32 vCPUs, summing to 63 min.", "r²SCAN+rVV10 relaxation (56 atoms, 18 k-points, spin-polarised, 11 steps): 35 min on 16 vCPUs (AMD EPYC).", "r²SCAN+rVV10 relaxation, 2 runs (56 atoms, 36 k-points, spin-polarised): 23 min (2 steps) and 2.4 h (8 steps) on 32 vCPUs (AMD EPYC).", "r²SCAN+rVV10 single point, 5 runs (56 atoms): from 20 s (18 k-points, light settings) to 2.9 min (36 k-points, spin-polarised) on 16 vCPUs (AMD EPYC), summing to 6.5 min.", "r²SCAN+rVV10 single point, with its SCF unconverged (56 atoms, 36 k-points, spin-polarised): 17 min on 16 vCPUs (AMD EPYC).", "r²SCAN+rVV10 relaxation, with its SCF unconverged (56 atoms, 36 k-points, spin-polarised): 16 min on 16 vCPUs (AMD EPYC).", "r²SCAN+rVV10 relaxation (56 atoms, 36 k-points, spin-polarised, 5 steps): 3.2 min on 16 vCPUs (AMD EPYC).", "r²SCAN+rVV10 single point with band energies, with its SCF unconverged, 2 runs (56 atoms, 36 k-points, spin-polarised): 16 min (bands at 34 k-points) and 20 min (bands at 71 k-points) on 16 vCPUs (AMD EPYC).", "r²SCAN+rVV10 single point with band energies, 2 runs (56 atoms, 36 k-points, spin-polarised): 14 min (bands at 71 k-points) and 28 min (bands at 34 k-points) on 32 vCPUs.", "Together these used 217 vCPU-hours."]}}